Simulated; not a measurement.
{"material": "amorphous Hf₀.₉In₀.₁O₁.₉₅ on GaN", "family": "amorphous insulators on GaN and silicon carbide", "design": {"channel": "GaN", "host": "Hf", "guest": "In", "share": 0.1, "nitrogen": 0}, "what": "one periodic stack of partly crystallised Hf₀.₉In₀.₁O₁.₉₅ and GaN(0001), with two interfaces", "formula": "Ga120Hf32In4H18N120O79", "method": "Quenched from the melt with the learned potential PET-MAD, and partly relaxed in r²SCAN with the channel's inner planes held. The barriers use this stack's line-up, HSE06 edges for the channel, and dielectric-dependent PBE0 edges for the vibrating glass. The channel is two mirrored halves, whose backs are capped with hydrogen and face each other across a gap.", "check_against_measurements": {"summary": "Barriers for holes were compared with 18 photoemission values from three groups, mostly of simple oxides on GaN. A change of insulator within one group's values was 0.63 eV off, against 1.03 eV for predicting no change, but among the metal oxides alone it was hardly better than predicting no change. Barriers for electrons failed the same check (1.6 eV off, no better than no change), and oxynitrides, the interface's own dipole and the other properties are unchecked.", "properties": {"barrier for holes": {"bar": "missed, with an error in a change of 0.63 eV, where 0.5 was allowed and predicting no change gives 1.03", "least_change_taken_as_resolved": "0.65 eV"}}, "failed": {"barrier for electrons": "an error in a change of 1.63 eV, against a bar of 0.50 and 1.60 for predicting no change"}}, "known_limit": "Against 12 measured cases on GaN and SiC, ten of this method's conduction edges were within about 0.8 eV, as often high as low. MgO's was about 3 eV too low, and that of an oxide of Al and Ti 1.5 eV too high. So a change in the barrier for electrons between insulators was no better than predicting none.", "caveats": ["By our own rule, a cell is partly crystallised if its cations' strongest Bragg peak is over half a perfect crystal's. Glassy ones have 0.15 to 0.4 of it, and some lie between.", "The hybrid's gaps of these glasses can miss those of real films by about 2 eV either way. Silica's is 9.9 eV against a measured 8.9 (Afanas'ev and Stesmans, 2000), and MgO's barriers on GaN are 2.3 eV for holes and 0.1 for electrons, against a measured 1.2 and 2.8 (Supardan and colleagues, 2019)."], "against_photoemission": "This very pair wasn't compared. In the check's HfO₂ on GaN, the barrier for holes is 0.31 eV above the median of 2 series of measurements (whose values span 1.3 eV). This design may miss by another amount.", "quench_ps": 14.1, "partly_crystallised": true, "strongest_bragg_peak_of_the_cations": 0.522, "barriers_ev": {"electrons": 1.263, "holes": 1.285}, "r2scan_gap_at_one_k_point_ev": 2.377, "largest_force_left_ev_angstrom": 0.076, "structure_from_learned_potential": {"lattice_angstrom": [[9.567, 5.524, 0.0], [-9.567, 5.524, 0.0], [0.0, 0.0, 44.382]], "sites_fractional": [["Ga", 0.0049, 0.4977, 0.6302], ["Ga", 0.1656, 0.8318, 0.6323], ["Ga", 0.9955, 0.9979, 0.6294], ["Ga", 0.1612, 0.3291, 0.6326], ["Ga", 0.3341, 0.6673, 0.6339], ["Ga", 0.3304, 0.1669, 0.6323], ["Ga", 0.4973, 0.4984, 0.6302], ["Ga", 0.6639, 0.8287, 0.6335], ["Ga", 0.499, 0.0006, 0.633], ["Ga", 0.6608, 0.3311, 0.6339], ["Ga", 0.8328, 0.6656, 0.6307], ["Ga", 0.8304, 0.1678, 0.633], ["N", 0.1696, 0.6673, 0.6172], ["N", 0.3318, 0.0005, 0.6186], ["N", 0.1646, 0.1653, 0.6171], ["N", 0.3278, 0.4978, 0.6184], ["N", 0.5004, 0.8342, 0.6185], ["N", 0.4975, 0.3314, 0.6173], ["N", 0.666, 0.6647, 0.617], ["N", 0.8267, 0.9992, 0.6183], ["N", 0.6643, 0.1672, 0.6184], ["N", 0.832, 0.4953, 0.6188], ["N", 0.0002, 0.8325, 0.6168], ["N", 0.9965, 0.3286, 0.6168], ["Ga", 0.1679, 0.6672, 0.5736], ["Ga", 0.3333, 0.0001, 0.5742], ["Ga", 0.167, 0.1671, 0.5734], ["Ga", 0.332, 0.5, 0.5741], ["Ga", 0.5001, 0.8334, 0.5744], ["Ga", 0.5, 0.3328, 0.5736], ["Ga", 0.6667, 0.667, 0.5734], ["Ga", 0.8315, 0.9999, 0.574], ["Ga", 0.6664, 0.1668, 0.5742], ["Ga", 0.8327, 0.4987, 0.5741], ["Ga", 0.0006, 0.8331, 0.5732], ["Ga", 0.9995, 0.3321, 0.5734], ["N", 0.0, 0.5, 0.5593], ["N", 0.1667, 0.8333, 0.5593], ["N", 0.0, 0.0, 0.5593], ["N", 0.1667, 0.3333, 0.5593], ["N", 0.3333, 0.6667, 0.5593], ["N", 0.3333, 0.1667, 0.5593], ["N", 0.5, 0.5, 0.5593], ["N", 0.6667, 0.8333, 0.5593], ["N", 0.5, 0.0, 0.5593], ["N", 0.6667, 0.3333, 0.5593], ["N", 0.8333, 0.6667, 0.5593], ["N", 0.8333, 0.1667, 0.5593], ["Ga", 0.0, 0.5, 0.5152], ["Ga", 0.1667, 0.8333, 0.5152], ["Ga", 0.0, 0.0, 0.5152], ["Ga", 0.1667, 0.3333, 0.5152], ["Ga", 0.3333, 0.6667, 0.5152], ["Ga", 0.3333, 0.1667, 0.5152], ["Ga", 0.5, 0.5, 0.5152], ["Ga", 0.6667, 0.8333, 0.5152], ["Ga", 0.5, 0.0, 0.5152], ["Ga", 0.6667, 0.3333, 0.5152], ["Ga", 0.8333, 0.6667, 0.5152], ["Ga", 0.8333, 0.1667, 0.5152], ["N", 0.1667, 0.6667, 0.5007], ["N", 0.3333, 1.0, 0.5007], ["N", 0.1667, 0.1667, 0.5007], ["N", 0.3333, 0.5, 0.5007], ["N", 0.5, 0.8333, 0.5007], ["N", 0.5, 0.3333, 0.5007], ["N", 0.6667, 0.6667, 0.5007], ["N", 0.8333, 1.0, 0.5007], ["N", 0.6667, 0.1667, 0.5007], ["N", 0.8333, 0.5, 0.5007], ["N", 0.0, 0.8333, 0.5007], ["N", 1.0, 0.3333, 0.5007], ["Ga", 0.1667, 0.6667, 0.4566], ["Ga", 0.3333, 1.0, 0.4566], ["Ga", 0.1667, 0.1667, 0.4566], ["Ga", 0.3333, 0.5, 0.4566], ["Ga", 0.5, 0.8333, 0.4566], ["Ga", 0.5, 0.3333, 0.4566], ["Ga", 0.6667, 0.6667, 0.4566], ["Ga", 0.8333, 1.0, 0.4566], ["Ga", 0.6667, 0.1667, 0.4566], ["Ga", 0.8333, 0.5, 0.4566], ["Ga", 0.0, 0.8333, 0.4566], ["Ga", 1.0, 0.3333, 0.4566], ["N", 0.0, 0.5, 0.4422], ["N", 0.1667, 0.8333, 0.4422], ["N", 0.0, 0.0, 0.4422], ["N", 0.1667, 0.3333, 0.4422], ["N", 0.3333, 0.6667, 0.4422], ["N", 0.3333, 0.1667, 0.4422], ["N", 0.5, 0.5, 0.4422], ["N", 0.6667, 0.8333, 0.4422], ["N", 0.5, 0.0, 0.4422], ["N", 0.6667, 0.3333, 0.4422], ["N", 0.8333, 0.6667, 0.4422], ["N", 0.8333, 0.1667, 0.4422], ["Ga", 0.0, 0.5, 0.3981], ["Ga", 0.1667, 0.8333, 0.3981], ["Ga", 0.0, 0.0, 0.3981], ["Ga", 0.1667, 0.3333, 0.3981], ["Ga", 0.3333, 0.6667, 0.3981], ["Ga", 0.3333, 0.1667, 0.3981], ["Ga", 0.5, 0.5, 0.3981], ["Ga", 0.6667, 0.8333, 0.3981], ["Ga", 0.5, 0.0, 0.3981], ["Ga", 0.6667, 0.3333, 0.3981], ["Ga", 0.8333, 0.6667, 0.3981], ["Ga", 0.8333, 0.1667, 0.3981], ["N", 0.1667, 0.6667, 0.3837], ["N", 0.3333, 1.0, 0.3837], ["N", 0.1667, 0.1667, 0.3837], ["N", 0.3333, 0.5, 0.3837], ["N", 0.5, 0.8333, 0.3837], ["N", 0.5, 0.3333, 0.3837], ["N", 0.6667, 0.6667, 0.3837], ["N", 0.8333, 1.0, 0.3837], ["N", 0.6667, 0.1667, 0.3837], ["N", 0.8333, 0.5, 0.3837], ["N", 0.0, 0.8333, 0.3837], ["N", 1.0, 0.3333, 0.3837], ["H", 0.3333, 1.0, 0.3607], ["H", 0.1667, 0.1667, 0.3607], ["H", 0.3333, 0.5, 0.3607], ["H", 0.5, 0.8333, 0.3607], ["H", 0.6667, 0.6667, 0.3607], ["H", 0.6667, 0.1667, 0.3607], ["H", 0.8333, 0.5, 0.3607], ["H", 0.0, 0.8333, 0.3607], ["H", 1.0, 0.3333, 0.3607], ["Ga", 0.0012, 0.5012, 0.0007], ["Ga", 0.168, 0.8324, 0.9978], ["Ga", 0.0009, 0.001, 0.0008], ["Ga", 0.169, 0.3357, 0.9992], ["Ga", 0.3346, 0.6676, 0.9995], ["Ga", 0.3321, 0.1676, 0.9997], ["Ga", 0.5059, 0.5068, 0.9988], ["Ga", 0.6697, 0.8363, 0.0027], ["Ga", 0.5037, 0.0006, 0.0013], ["Ga", 0.6608, 0.3299, 0.9977], ["Ga", 0.839, 0.6673, 0.0022], ["Ga", 0.8385, 0.1712, 0.003], ["N", 0.1683, 0.6677, 0.0143], ["N", 0.3342, 0.9999, 0.0133], ["N", 0.1674, 0.17, 0.0147], ["N", 0.3364, 0.5018, 0.0134], ["N", 0.5002, 0.8319, 0.0153], ["N", 0.4987, 0.3369, 0.0138], ["N", 0.6716, 0.669, 0.015], ["N", 0.836, 0.0025, 0.016], ["N", 0.6677, 0.169, 0.0148], ["N", 0.8302, 0.495, 0.0139], ["N", 0.0055, 0.8353, 0.0145], ["N", 0.0062, 0.3383, 0.0151], ["Ga", 0.1672, 0.6673, 0.0582], ["Ga", 0.3328, 0.9997, 0.0579], ["Ga", 0.1671, 0.1677, 0.0584], ["Ga", 0.3338, 0.5001, 0.0578], ["Ga", 0.4995, 0.8328, 0.0589], ["Ga", 0.5, 0.334, 0.0578], ["Ga", 0.6669, 0.6663, 0.0588], ["Ga", 0.8342, 0.0003, 0.0593], ["Ga", 0.6665, 0.1675, 0.0586], ["Ga", 0.8324, 0.4982, 0.0582], ["Ga", 0.0016, 0.834, 0.0585], ["Ga", 0.0018, 0.3345, 0.0588], ["N", 0.0, 0.5, 0.0729], ["N", 0.1667, 0.8333, 0.0729], ["N", 0.0, 0.0, 0.0729], ["N", 0.1667, 0.3333, 0.0729], ["N", 0.3333, 0.6667, 0.0729], ["N", 0.3333, 0.1667, 0.0729], ["N", 0.5, 0.5, 0.0729], ["N", 0.6667, 0.8333, 0.0729], ["N", 0.5, 0.0, 0.0729], ["N", 0.6667, 0.3333, 0.0729], ["N", 0.8333, 0.6667, 0.0729], ["N", 0.8333, 0.1667, 0.0729], ["Ga", 0.0, 0.5, 0.117], ["Ga", 0.1667, 0.8333, 0.117], ["Ga", 0.0, 0.0, 0.117], ["Ga", 0.1667, 0.3333, 0.117], ["Ga", 0.3333, 0.6667, 0.117], ["Ga", 0.3333, 0.1667, 0.117], ["Ga", 0.5, 0.5, 0.117], ["Ga", 0.6667, 0.8333, 0.117], ["Ga", 0.5, 0.0, 0.117], ["Ga", 0.6667, 0.3333, 0.117], ["Ga", 0.8333, 0.6667, 0.117], ["Ga", 0.8333, 0.1667, 0.117], ["N", 0.1667, 0.6667, 0.1315], ["N", 0.3333, 1.0, 0.1315], ["N", 0.1667, 0.1667, 0.1315], ["N", 0.3333, 0.5, 0.1315], ["N", 0.5, 0.8333, 0.1315], ["N", 0.5, 0.3333, 0.1315], ["N", 0.6667, 0.6667, 0.1315], ["N", 0.8333, 1.0, 0.1315], ["N", 0.6667, 0.1667, 0.1315], ["N", 0.8333, 0.5, 0.1315], ["N", 0.0, 0.8333, 0.1315], ["N", 1.0, 0.3333, 0.1315], ["Ga", 0.1667, 0.6667, 0.1756], ["Ga", 0.3333, 1.0, 0.1756], ["Ga", 0.1667, 0.1667, 0.1756], ["Ga", 0.3333, 0.5, 0.1756], ["Ga", 0.5, 0.8333, 0.1756], ["Ga", 0.5, 0.3333, 0.1756], ["Ga", 0.6667, 0.6667, 0.1756], ["Ga", 0.8333, 1.0, 0.1756], ["Ga", 0.6667, 0.1667, 0.1756], ["Ga", 0.8333, 0.5, 0.1756], ["Ga", 0.0, 0.8333, 0.1756], ["Ga", 1.0, 0.3333, 0.1756], ["N", 0.0, 0.5, 0.19], ["N", 0.1667, 0.8333, 0.19], ["N", 0.0, 0.0, 0.19], ["N", 0.1667, 0.3333, 0.19], ["N", 0.3333, 0.6667, 0.19], ["N", 0.3333, 0.1667, 0.19], ["N", 0.5, 0.5, 0.19], ["N", 0.6667, 0.8333, 0.19], ["N", 0.5, 0.0, 0.19], ["N", 0.6667, 0.3333, 0.19], ["N", 0.8333, 0.6667, 0.19], ["N", 0.8333, 0.1667, 0.19], ["Ga", 0.0, 0.5, 0.2341], ["Ga", 0.1667, 0.8333, 0.2341], ["Ga", 0.0, 0.0, 0.2341], ["Ga", 0.1667, 0.3333, 0.2341], ["Ga", 0.3333, 0.6667, 0.2341], ["Ga", 0.3333, 0.1667, 0.2341], ["Ga", 0.5, 0.5, 0.2341], ["Ga", 0.6667, 0.8333, 0.2341], ["Ga", 0.5, 0.0, 0.2341], ["Ga", 0.6667, 0.3333, 0.2341], ["Ga", 0.8333, 0.6667, 0.2341], ["Ga", 0.8333, 0.1667, 0.2341], ["N", 0.1667, 0.6667, 0.2485], ["N", 0.3333, 1.0, 0.2485], ["N", 0.1667, 0.1667, 0.2485], ["N", 0.3333, 0.5, 0.2485], ["N", 0.5, 0.8333, 0.2485], ["N", 0.5, 0.3333, 0.2485], ["N", 0.6667, 0.6667, 0.2485], ["N", 0.8333, 1.0, 0.2485], ["N", 0.6667, 0.1667, 0.2485], ["N", 0.8333, 0.5, 0.2485], ["N", 0.0, 0.8333, 0.2485], ["N", 1.0, 0.3333, 0.2485], ["H", 0.3333, 1.0, 0.2715], ["H", 0.1667, 0.1667, 0.2715], ["H", 0.3333, 0.5, 0.2715], ["H", 0.5, 0.8333, 0.2715], ["H", 0.6667, 0.6667, 0.2715], ["H", 0.6667, 0.1667, 0.2715], ["H", 0.8333, 0.5, 0.2715], ["H", 0.0, 0.8333, 0.2715], ["H", 1.0, 0.3333, 0.2715], ["O", 0.7616, 0.8987, 0.9059], ["O", 0.386, 0.6856, 0.9029], ["O", 0.5021, 0.0129, 0.6749], ["Hf", 0.1483, 0.1216, 0.8167], ["Hf", 0.2319, 0.6324, 0.8693], ["Hf", 0.7162, 0.7103, 0.9353], ["O", 0.8819, 0.4467, 0.7151], ["O", 0.2952, 0.5198, 0.7838], ["Hf", 0.3816, 0.1253, 0.7614], ["O", 0.3565, 0.304, 0.7929], ["O", 0.1061, 0.7982, 0.8466], ["O", 0.3624, 0.0359, 0.9094], ["Hf", 0.4927, 0.6369, 0.7015], ["Hf", 0.959, 0.6421, 0.8233], ["O", 0.9029, 0.2461, 0.8575], ["O", 0.7987, 0.4708, 0.8481], ["O", 0.6205, 0.309, 0.6756], ["Hf", 0.5784, 0.863, 0.7562], ["O", 0.1641, 0.4707, 0.9043], ["O", 0.3104, 0.1616, 0.9585], ["O", 0.9965, 0.1787, 0.9112], ["O", 0.0841, 0.0087, 0.8957], ["O", 0.8588, 0.6748, 0.6718], ["O", 0.5784, 0.6762, 0.845], ["Hf", 0.5485, 0.9672, 0.8222], ["O", 0.4892, 0.0996, 0.7964], ["O", 0.6116, 0.3515, 0.8916], ["Hf", 0.1426, 0.1466, 0.9321], ["Hf", 0.0772, 0.8405, 0.7546], ["Hf", 0.8808, 0.3886, 0.7607], ["O", 0.4896, 0.4912, 0.6715], ["O", 0.118, 0.2914, 0.6732], ["O", 0.9204, 0.4667, 0.9043], ["O", 0.5736, 0.6185, 0.9015], ["O", 0.1712, 0.3465, 0.9558], ["O", 0.8504, 0.1846, 0.9619], ["Hf", 0.9852, 0.6437, 0.9296], ["Hf", 0.4373, 0.5186, 0.8155], ["Hf", 0.9927, 0.6342, 0.6952], ["O", 0.6624, 0.7945, 0.6745], ["O", 0.3444, 0.4606, 0.7215], ["O", 0.8509, 0.6704, 0.9602], ["Hf", 0.6826, 0.5563, 0.8687], ["O", 0.0669, 0.5423, 0.8422], ["Hf", 0.9231, 0.0774, 0.8704], ["O", 0.1153, 0.2241, 0.8521], ["O", 0.1812, 0.0161, 0.7826], ["O", 0.0399, 0.9583, 0.7246], ["O", 0.5416, 0.9349, 0.907], ["O", 0.6061, 0.1478, 0.849], ["O", 0.3164, 0.1851, 0.6743], ["O", 0.0113, 0.0125, 0.9601], ["In", 0.492, 0.2334, 0.8303], ["O", 0.1768, 0.7517, 0.9008], ["O", 0.0938, 0.2453, 0.7939], ["O", 0.5218, 0.4233, 0.8402], ["Hf", 0.7028, 0.021, 0.9359], ["O", 0.4151, 0.8162, 0.8518], ["O", 0.0624, 0.2222, 0.7272], ["O", 0.346, 0.3274, 0.9151], ["O", 0.418, 0.8179, 0.7874], ["O", 0.8218, 0.1975, 0.6754], ["In", 0.8435, 0.8303, 0.6987], ["O", 0.6103, 0.3016, 0.9578], ["Hf", 0.3463, 0.5077, 0.9283], ["In", 0.3428, 0.8484, 0.7009], ["Hf", 0.0659, 0.3589, 0.8286], ["Hf", 0.977, 0.3428, 0.9286], ["O", 0.0406, 0.5013, 0.6714], ["O", 0.9947, 0.5001, 0.9586], ["O", 0.5449, 0.2329, 0.7311], ["O", 0.7075, 0.9635, 0.8521], ["Hf", 0.7631, 0.3059, 0.874], ["In", 0.769, 0.8239, 0.8149], ["O", 0.5274, 0.5534, 0.9572], ["O", 0.6933, 0.8533, 0.961], ["O", 0.1689, 0.8028, 0.956], ["O", 0.3689, 0.6874, 0.6752], ["Hf", 0.2391, 0.6545, 0.7643], ["O", 0.5173, 0.9813, 0.9599], ["O", 0.7725, 0.1992, 0.9106], ["O", 0.3998, 0.7198, 0.7328], ["O", 0.8149, 0.2178, 0.7352], ["O", 0.8339, 0.6629, 0.9047], ["O", 0.2881, 0.0993, 0.8456], ["O", 0.2827, 0.5088, 0.8434], ["O", 0.6028, 0.5177, 0.7241], ["Hf", 0.9894, 0.3333, 0.7019], ["O", 0.6894, 0.9488, 0.7945], ["O", 0.8222, 0.6993, 0.841], ["O", 0.1435, 0.7076, 0.7284], ["O", 0.3395, 0.6696, 0.9573], ["O", 0.0902, 0.6841, 0.7851], ["Hf", 0.2241, 0.3439, 0.7557], ["O", 0.9573, 0.9843, 0.8329], ["Hf", 0.1365, 0.134, 0.6981], ["Hf", 0.4719, 0.2411, 0.9258], ["Hf", 0.6531, 0.1666, 0.7036], ["O", 0.9239, 0.3539, 0.8006], ["O", 0.6788, 0.7789, 0.7329], ["Hf", 0.7305, 0.6164, 0.7584], ["O", 0.091, 0.4516, 0.7466], ["O", 0.567, 0.9926, 0.7294], ["O", 0.902, 0.7742, 0.7848], ["O", 0.8986, 0.6978, 0.7293], ["O", 0.7734, 0.4795, 0.7768], ["O", 0.1652, 0.8086, 0.6736], ["O", 0.9846, 0.9955, 0.6707], ["Hf", 0.48, 0.3411, 0.7017], ["Hf", 0.205, 0.948, 0.8771], ["O", 0.3012, 0.2193, 0.7329], ["Hf", 0.5755, 0.8001, 0.8796], ["Hf", 0.3557, 0.8376, 0.9314], ["O", 0.5997, 0.645, 0.7872], ["O", 0.2957, 0.9524, 0.7391]]}, "structure_after_r2scan": {"lattice_angstrom": [[9.567, 5.524, 0.0], [-9.567, 5.524, 0.0], [0.0, 0.0, 44.382]], "sites_fractional": [["Ga", 0.004, 0.4989, 0.6302], ["Ga", 0.1655, 0.833, 0.6322], ["Ga", 0.9951, 0.9993, 0.6292], ["Ga", 0.161, 0.3304, 0.6323], ["Ga", 0.3336, 0.6681, 0.6338], ["Ga", 0.3302, 0.1684, 0.6321], ["Ga", 0.497, 0.4994, 0.6303], ["Ga", 0.6632, 0.8294, 0.6332], ["Ga", 0.4983, 0.001, 0.6332], ["Ga", 0.66, 0.3315, 0.634], ["Ga", 0.8326, 0.6666, 0.6304], ["Ga", 0.8297, 0.1689, 0.6333], ["N", 0.1691, 0.6684, 0.6173], ["N", 0.3318, 0.0016, 0.6187], ["N", 0.1644, 0.1667, 0.617], ["N", 0.3277, 0.4991, 0.6182], ["N", 0.4995, 0.8349, 0.6184], ["N", 0.4974, 0.3324, 0.6174], ["N", 0.6656, 0.6654, 0.6168], ["N", 0.8262, 0.0006, 0.6182], ["N", 0.6637, 0.1677, 0.6186], ["N", 0.8313, 0.4959, 0.6188], ["N", 0.0004, 0.834, 0.6167], ["N", 0.9957, 0.3295, 0.617], ["Ga", 0.168, 0.6674, 0.5737], ["Ga", 0.3333, 0.0003, 0.5743], ["Ga", 0.1671, 0.1673, 0.5734], ["Ga", 0.3319, 0.5002, 0.5741], ["Ga", 0.5, 0.8336, 0.5744], ["Ga", 0.5, 0.333, 0.5737], ["Ga", 0.6667, 0.667, 0.5733], ["Ga", 0.8314, 0.0002, 0.574], ["Ga", 0.6663, 0.1669, 0.5744], ["Ga", 0.8324, 0.4987, 0.5741], ["Ga", 0.0007, 0.8334, 0.5732], ["Ga", 0.9993, 0.3322, 0.5735], ["N", 0.0, 0.5, 0.5593], ["N", 0.1667, 0.8333, 0.5593], ["N", 0.0, 0.0, 0.5593], ["N", 0.1667, 0.3333, 0.5593], ["N", 0.3333, 0.6667, 0.5593], ["N", 0.3333, 0.1667, 0.5593], ["N", 0.5, 0.5, 0.5593], ["N", 0.6667, 0.8333, 0.5593], ["N", 0.5, 0.0, 0.5593], ["N", 0.6667, 0.3333, 0.5593], ["N", 0.8333, 0.6667, 0.5593], ["N", 0.8333, 0.1667, 0.5593], ["Ga", 0.0, 0.5, 0.5152], ["Ga", 0.1667, 0.8333, 0.5152], ["Ga", 0.0, 0.0, 0.5152], ["Ga", 0.1667, 0.3333, 0.5152], ["Ga", 0.3333, 0.6667, 0.5152], ["Ga", 0.3333, 0.1667, 0.5152], ["Ga", 0.5, 0.5, 0.5152], ["Ga", 0.6667, 0.8333, 0.5152], ["Ga", 0.5, 0.0, 0.5152], ["Ga", 0.6667, 0.3333, 0.5152], ["Ga", 0.8333, 0.6667, 0.5152], ["Ga", 0.8333, 0.1667, 0.5152], ["N", 0.1667, 0.6667, 0.5007], ["N", 0.3333, 1.0, 0.5007], ["N", 0.1667, 0.1667, 0.5007], ["N", 0.3333, 0.5, 0.5007], ["N", 0.5, 0.8333, 0.5007], ["N", 0.5, 0.3333, 0.5007], ["N", 0.6667, 0.6667, 0.5007], ["N", 0.8333, 1.0, 0.5007], ["N", 0.6667, 0.1667, 0.5007], ["N", 0.8333, 0.5, 0.5007], ["N", 0.0, 0.8333, 0.5007], ["N", 1.0, 0.3333, 0.5007], ["Ga", 0.1667, 0.6667, 0.4566], ["Ga", 0.3333, 1.0, 0.4566], ["Ga", 0.1667, 0.1667, 0.4566], ["Ga", 0.3333, 0.5, 0.4566], ["Ga", 0.5, 0.8333, 0.4566], ["Ga", 0.5, 0.3333, 0.4566], ["Ga", 0.6667, 0.6667, 0.4566], ["Ga", 0.8333, 1.0, 0.4566], ["Ga", 0.6667, 0.1667, 0.4566], ["Ga", 0.8333, 0.5, 0.4566], ["Ga", 0.0, 0.8333, 0.4566], ["Ga", 1.0, 0.3333, 0.4566], ["N", 0.0, 0.5, 0.4422], ["N", 0.1667, 0.8333, 0.4422], ["N", 0.0, 0.0, 0.4422], ["N", 0.1667, 0.3333, 0.4422], ["N", 0.3333, 0.6667, 0.4422], ["N", 0.3333, 0.1667, 0.4422], ["N", 0.5, 0.5, 0.4422], ["N", 0.6667, 0.8333, 0.4422], ["N", 0.5, 0.0, 0.4422], ["N", 0.6667, 0.3333, 0.4422], ["N", 0.8333, 0.6667, 0.4422], ["N", 0.8333, 0.1667, 0.4422], ["Ga", 0.0, 0.5, 0.3981], ["Ga", 0.1667, 0.8333, 0.3981], ["Ga", 0.0, 0.0, 0.3981], ["Ga", 0.1667, 0.3333, 0.3981], ["Ga", 0.3333, 0.6667, 0.3981], ["Ga", 0.3333, 0.1667, 0.3981], ["Ga", 0.5, 0.5, 0.3981], ["Ga", 0.6667, 0.8333, 0.3981], ["Ga", 0.5, 0.0, 0.3981], ["Ga", 0.6667, 0.3333, 0.3981], ["Ga", 0.8333, 0.6667, 0.3981], ["Ga", 0.8333, 0.1667, 0.3981], ["N", 0.1667, 0.6667, 0.3837], ["N", 0.3333, 1.0, 0.3837], ["N", 0.1667, 0.1667, 0.3837], ["N", 0.3333, 0.5, 0.3837], ["N", 0.5, 0.8333, 0.3837], ["N", 0.5, 0.3333, 0.3837], ["N", 0.6667, 0.6667, 0.3837], ["N", 0.8333, 1.0, 0.3837], ["N", 0.6667, 0.1667, 0.3837], ["N", 0.8333, 0.5, 0.3837], ["N", 0.0, 0.8333, 0.3837], ["N", 1.0, 0.3333, 0.3837], ["H", 0.3333, 1.0, 0.3607], ["H", 0.1667, 0.1667, 0.3607], ["H", 0.3333, 0.5, 0.3607], ["H", 0.5, 0.8333, 0.3607], ["H", 0.6667, 0.6667, 0.3607], ["H", 0.6667, 0.1667, 0.3607], ["H", 0.8333, 0.5, 0.3607], ["H", 0.0, 0.8333, 0.3607], ["H", 1.0, 0.3333, 0.3607], ["Ga", 0.0025, 0.5006, 0.0007], ["Ga", 0.1693, 0.832, 0.9986], ["Ga", 0.0009, 0.0006, 0.0009], ["Ga", 0.1697, 0.3346, 0.9991], ["Ga", 0.335, 0.6658, 0.0002], ["Ga", 0.3328, 0.1666, 0.9999], ["Ga", 0.5066, 0.5057, 0.9984], ["Ga", 0.6698, 0.8346, 0.0024], ["Ga", 0.5043, 0.0001, 0.0015], ["Ga", 0.6617, 0.3292, 0.9973], ["Ga", 0.8395, 0.6668, 0.0017], ["Ga", 0.838, 0.1706, 0.0022], ["N", 0.1691, 0.6665, 0.0147], ["N", 0.3354, 0.9999, 0.0137], ["N", 0.1682, 0.1691, 0.0147], ["N", 0.3374, 0.5003, 0.0135], ["N", 0.501, 0.831, 0.0154], ["N", 0.4999, 0.336, 0.0135], ["N", 0.6723, 0.668, 0.0147], ["N", 0.8355, 0.0022, 0.0157], ["N", 0.6687, 0.169, 0.0146], ["N", 0.8312, 0.4948, 0.0137], ["N", 0.0054, 0.8347, 0.0145], ["N", 0.0059, 0.3365, 0.0148], ["Ga", 0.1672, 0.667, 0.0584], ["Ga", 0.333, 0.9998, 0.058], ["Ga", 0.1671, 0.1676, 0.0583], ["Ga", 0.334, 0.4998, 0.0579], ["Ga", 0.4997, 0.8327, 0.0589], ["Ga", 0.5002, 0.334, 0.0577], ["Ga", 0.6669, 0.6662, 0.0587], ["Ga", 0.8339, 0.0005, 0.0591], ["Ga", 0.6668, 0.1677, 0.0585], ["Ga", 0.8323, 0.4983, 0.058], ["Ga", 0.0014, 0.8338, 0.0584], ["Ga", 0.0016, 0.3342, 0.0586], ["N", 0.0, 0.5, 0.0729], ["N", 0.1667, 0.8333, 0.0729], ["N", 0.0, 0.0, 0.0729], ["N", 0.1667, 0.3333, 0.0729], ["N", 0.3333, 0.6667, 0.0729], ["N", 0.3333, 0.1667, 0.0729], ["N", 0.5, 0.5, 0.0729], ["N", 0.6667, 0.8333, 0.0729], ["N", 0.5, 0.0, 0.0729], ["N", 0.6667, 0.3333, 0.0729], ["N", 0.8333, 0.6667, 0.0729], ["N", 0.8333, 0.1667, 0.0729], ["Ga", 0.0, 0.5, 0.117], ["Ga", 0.1667, 0.8333, 0.117], ["Ga", 0.0, 0.0, 0.117], ["Ga", 0.1667, 0.3333, 0.117], ["Ga", 0.3333, 0.6667, 0.117], ["Ga", 0.3333, 0.1667, 0.117], ["Ga", 0.5, 0.5, 0.117], ["Ga", 0.6667, 0.8333, 0.117], ["Ga", 0.5, 0.0, 0.117], ["Ga", 0.6667, 0.3333, 0.117], ["Ga", 0.8333, 0.6667, 0.117], ["Ga", 0.8333, 0.1667, 0.117], ["N", 0.1667, 0.6667, 0.1315], ["N", 0.3333, 1.0, 0.1315], ["N", 0.1667, 0.1667, 0.1315], ["N", 0.3333, 0.5, 0.1315], ["N", 0.5, 0.8333, 0.1315], ["N", 0.5, 0.3333, 0.1315], ["N", 0.6667, 0.6667, 0.1315], ["N", 0.8333, 1.0, 0.1315], ["N", 0.6667, 0.1667, 0.1315], ["N", 0.8333, 0.5, 0.1315], ["N", 0.0, 0.8333, 0.1315], ["N", 1.0, 0.3333, 0.1315], ["Ga", 0.1667, 0.6667, 0.1756], ["Ga", 0.3333, 1.0, 0.1756], ["Ga", 0.1667, 0.1667, 0.1756], ["Ga", 0.3333, 0.5, 0.1756], ["Ga", 0.5, 0.8333, 0.1756], ["Ga", 0.5, 0.3333, 0.1756], ["Ga", 0.6667, 0.6667, 0.1756], ["Ga", 0.8333, 1.0, 0.1756], ["Ga", 0.6667, 0.1667, 0.1756], ["Ga", 0.8333, 0.5, 0.1756], ["Ga", 0.0, 0.8333, 0.1756], ["Ga", 1.0, 0.3333, 0.1756], ["N", 0.0, 0.5, 0.19], ["N", 0.1667, 0.8333, 0.19], ["N", 0.0, 0.0, 0.19], ["N", 0.1667, 0.3333, 0.19], ["N", 0.3333, 0.6667, 0.19], ["N", 0.3333, 0.1667, 0.19], ["N", 0.5, 0.5, 0.19], ["N", 0.6667, 0.8333, 0.19], ["N", 0.5, 0.0, 0.19], ["N", 0.6667, 0.3333, 0.19], ["N", 0.8333, 0.6667, 0.19], ["N", 0.8333, 0.1667, 0.19], ["Ga", 0.0, 0.5, 0.2341], ["Ga", 0.1667, 0.8333, 0.2341], ["Ga", 0.0, 0.0, 0.2341], ["Ga", 0.1667, 0.3333, 0.2341], ["Ga", 0.3333, 0.6667, 0.2341], ["Ga", 0.3333, 0.1667, 0.2341], ["Ga", 0.5, 0.5, 0.2341], ["Ga", 0.6667, 0.8333, 0.2341], ["Ga", 0.5, 0.0, 0.2341], ["Ga", 0.6667, 0.3333, 0.2341], ["Ga", 0.8333, 0.6667, 0.2341], ["Ga", 0.8333, 0.1667, 0.2341], ["N", 0.1667, 0.6667, 0.2485], ["N", 0.3333, 1.0, 0.2485], ["N", 0.1667, 0.1667, 0.2485], ["N", 0.3333, 0.5, 0.2485], ["N", 0.5, 0.8333, 0.2485], ["N", 0.5, 0.3333, 0.2485], ["N", 0.6667, 0.6667, 0.2485], ["N", 0.8333, 1.0, 0.2485], ["N", 0.6667, 0.1667, 0.2485], ["N", 0.8333, 0.5, 0.2485], ["N", 0.0, 0.8333, 0.2485], ["N", 1.0, 0.3333, 0.2485], ["H", 0.3333, 1.0, 0.2715], ["H", 0.1667, 0.1667, 0.2715], ["H", 0.3333, 0.5, 0.2715], ["H", 0.5, 0.8333, 0.2715], ["H", 0.6667, 0.6667, 0.2715], ["H", 0.6667, 0.1667, 0.2715], ["H", 0.8333, 0.5, 0.2715], ["H", 0.0, 0.8333, 0.2715], ["H", 1.0, 0.3333, 0.2715], ["O", 0.76, 0.8925, 0.9058], ["O", 0.3844, 0.6812, 0.9024], ["O", 0.5003, 0.0125, 0.6751], ["Hf", 0.1391, 0.1237, 0.8171], ["Hf", 0.2345, 0.6486, 0.8693], ["Hf", 0.7154, 0.7047, 0.934], ["O", 0.8834, 0.4519, 0.7158], ["O", 0.2844, 0.5184, 0.7846], ["Hf", 0.379, 0.1263, 0.7616], ["O", 0.3476, 0.3129, 0.7939], ["O", 0.1433, 0.7748, 0.8485], ["O", 0.3728, 0.043, 0.9078], ["Hf", 0.4896, 0.6371, 0.7014], ["Hf", 0.9749, 0.6177, 0.825], ["O", 0.8909, 0.2454, 0.8493], ["O", 0.7911, 0.4556, 0.8464], ["O", 0.6194, 0.3088, 0.6756], ["Hf", 0.5743, 0.8584, 0.757], ["O", 0.163, 0.4697, 0.9058], ["O", 0.3131, 0.1587, 0.9586], ["O", 0.0152, 0.1827, 0.9093], ["O", 0.0924, 0.9884, 0.899], ["O", 0.86, 0.6784, 0.6713], ["O", 0.5998, 0.6823, 0.844], ["Hf", 0.5476, 0.9684, 0.8224], ["O", 0.4864, 0.1037, 0.7969], ["O", 0.6113, 0.349, 0.8909], ["Hf", 0.1433, 0.1345, 0.9317], ["Hf", 0.072, 0.8479, 0.7551], ["Hf", 0.8795, 0.3962, 0.7593], ["O", 0.4861, 0.4915, 0.6713], ["O", 0.1179, 0.2955, 0.6729], ["O", 0.906, 0.4502, 0.9066], ["O", 0.5755, 0.6147, 0.9], ["O", 0.1716, 0.3445, 0.9562], ["O", 0.8452, 0.182, 0.9607], ["Hf", 0.9842, 0.6377, 0.9301], ["Hf", 0.4367, 0.5198, 0.8148], ["Hf", 0.9936, 0.6396, 0.6952], ["O", 0.6606, 0.7948, 0.6739], ["O", 0.3431, 0.4613, 0.7218], ["O", 0.8522, 0.6685, 0.9596], ["Hf", 0.6936, 0.5599, 0.8663], ["O", 0.0512, 0.5181, 0.8518], ["Hf", 0.9111, 0.0938, 0.8697], ["O", 0.1143, 0.2334, 0.8518], ["O", 0.1779, 0.0258, 0.7822], ["O", 0.0409, 0.9609, 0.7229], ["O", 0.5402, 0.9279, 0.9079], ["O", 0.5966, 0.1424, 0.8503], ["O", 0.3162, 0.1881, 0.6739], ["O", 0.0061, 0.0115, 0.9603], ["In", 0.484, 0.2298, 0.8324], ["O", 0.1786, 0.7496, 0.9038], ["O", 0.0792, 0.2431, 0.7931], ["O", 0.5225, 0.4255, 0.8397], ["Hf", 0.7023, 0.0118, 0.9357], ["O", 0.4215, 0.8176, 0.8519], ["O", 0.0593, 0.2215, 0.7268], ["O", 0.3434, 0.3225, 0.9147], ["O", 0.4135, 0.8172, 0.788], ["O", 0.82, 0.1994, 0.6758], ["In", 0.8419, 0.833, 0.6983], ["O", 0.6164, 0.301, 0.957], ["Hf", 0.342, 0.5011, 0.9277], ["In", 0.3416, 0.8491, 0.7018], ["Hf", 0.0792, 0.3726, 0.8278], ["Hf", 0.9829, 0.338, 0.9287], ["O", 0.0363, 0.5032, 0.6714], ["O", 0.0006, 0.4993, 0.9588], ["O", 0.5418, 0.2316, 0.731], ["O", 0.7014, 0.9641, 0.8525], ["Hf", 0.7603, 0.3009, 0.8744], ["In", 0.7753, 0.8255, 0.8149], ["O", 0.5279, 0.5469, 0.9566], ["O", 0.6901, 0.8454, 0.9607], ["O", 0.173, 0.8029, 0.9574], ["O", 0.3665, 0.688, 0.6752], ["Hf", 0.233, 0.6572, 0.7652], ["O", 0.5177, 0.9782, 0.9605], ["O", 0.7922, 0.175, 0.9044], ["O", 0.3926, 0.7175, 0.7336], ["O", 0.8124, 0.2205, 0.7361], ["O", 0.8345, 0.656, 0.9036], ["O", 0.2763, 0.0922, 0.8453], ["O", 0.2869, 0.5224, 0.8427], ["O", 0.6018, 0.5206, 0.7232], ["Hf", 0.9911, 0.3364, 0.7018], ["O", 0.6868, 0.9499, 0.7946], ["O", 0.8446, 0.6939, 0.8374], ["O", 0.1397, 0.7101, 0.729], ["O", 0.3418, 0.665, 0.958], ["O", 0.0963, 0.7105, 0.7861], ["Hf", 0.2188, 0.3458, 0.7556], ["O", 0.9529, 0.9875, 0.8354], ["Hf", 0.137, 0.1374, 0.6979], ["Hf", 0.4736, 0.2434, 0.9257], ["Hf", 0.6503, 0.1645, 0.704], ["O", 0.9795, 0.4439, 0.7993], ["O", 0.6724, 0.7786, 0.7317], ["Hf", 0.7275, 0.6227, 0.7575], ["O", 0.0907, 0.4534, 0.7446], ["O", 0.5667, 0.9902, 0.7298], ["O", 0.8879, 0.8025, 0.7787], ["O", 0.8963, 0.6994, 0.7286], ["O", 0.7692, 0.4827, 0.7752], ["O", 0.1659, 0.811, 0.6736], ["O", 0.983, 0.0007, 0.6703], ["Hf", 0.4794, 0.3423, 0.7018], ["Hf", 0.2156, 0.9442, 0.8778], ["O", 0.3007, 0.2222, 0.733], ["Hf", 0.5753, 0.7964, 0.8794], ["Hf", 0.3564, 0.8289, 0.9335], ["O", 0.5893, 0.646, 0.7856], ["O", 0.2948, 0.9553, 0.7394]]}, "definitions": "The barrier for holes is the channel's valence edge less the insulator's, and that for electrons is the insulator's conduction edge less the channel's. By our own rule, the glass's valence edge passes over one filled level for every 20 anions, which in oxides usually puts it 0.2 to 0.7 eV under the highest, and with nitrogen can put it further. Its conduction edge passes over up to as many empty levels that are spread over fewer than ten atoms.", "run_times": ["r²SCAN and HSE06 on the channel's crystal (4 atoms): 11 s on 16 vCPUs (Intel Xeon).", "melt, quench and vibrations of the glass with PET-MAD, 6 runs (106 atoms): 1,585 to 1,782 s each on 4 vCPUs (AMD EPYC, Intel Xeon).", "r²SCAN relaxation of the glass in the DFT code, 6 runs (106 atoms): 212 to 595 s each on 16 vCPUs (AMD EPYC).", "levels of the glass in the DFT code, once with HSE06 and twice with dielectric-dependent PBE0, 6 runs (106 atoms): 540 to 1,050 s each on 16 vCPUs (AMD EPYC).", "melt and quench of the insulator on the channel with PET-MAD, 10 runs (283 atoms): 709 to 3,453 s each on 16 vCPUs (AMD EPYC, Intel Xeon).", "r²SCAN relaxation of the stack in the DFT code, 10 runs (373 atoms): 553 to 808 s each on 16 vCPUs (AMD EPYC, Intel Xeon)."]}